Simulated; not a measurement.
{"property": "capture of carriers at a defect's level", "host": "wurtzite AlN", "formula": "AlN", "space_group": "P6_3mc", "defect": "Ga on a site of Al next to S on a site of N", "symbol": "Ga_Al–S_N", "level": "(+1/0)", "series": ["Capture at the levels of Ga_Al–S_N in wurtzite AlN", "Capture at the (+1/0) level of Ga_Al in wurtzite AlN, alone and with a neighbouring defect", "Capture at the (+1/0) level of S_N in wurtzite AlN, alone and with a neighbouring defect"], "method": "Every value is calculated by DFT, and not measured, in our plane-wave PAW DFT code. Each is under its method's name: the screened hybrid HSE06; DD-r²SCAN, which is r²SCAN with a share of 1/ε∞ = 0.236 of unscreened exact exchange; the middle-range hybrid HISS; or plain r²SCAN, whose gap is too narrow. The cell has 160 sites, on r²SCAN's lattice, with one mean-value k-point and smooth cutoffs centred on 480 eV (HSE06 and HISS) and 510 eV (DD-r²SCAN and r²SCAN). Each charge's start came from a search of many sites, shapes and spins in r²SCAN and HSE06, on an earlier build. HSE06 relaxed those starts. To find two states that a downhill path joins, one charge's structure is then given the other charge and relaxed. Each method relaxed both states at those spins, and followed each along the line through the minima, with closed shells kept unpolarised. Lower electronic states were searched for at both minima's structures, and not at the other points. The points take a looser SCF tolerance than the default, which moved a test's energy by under 0.2 meV. Where the carrier leaves its orbital on the defect, the difference of the two curves is extended as a straight line. Levels have Kumagai and Oba's correction (Phys. Rev. B 89, 195205), and count from that method's own band edges. The ions beyond the cell are added, as a second vibration that a point charge displaces, to the relaxation energies, Huang–Rhys factors, light, barriers and cross-sections. Cross-sections follow Alkauskas, Yan and Van de Walle (Phys. Rev. B 90, 075202), on each method's anharmonic curves. All take HSE06's electron–phonon coupling with the bands within 26 meV of the edge, uncorrected for the cell's charge, and a point charge's Sommerfeld factor at HSE06's harmonic mean mass. That analysis is by our own code. There is no spin–orbit coupling, dispersion term, vibrational entropy or narrowing of the gap by vibrations.", "lab_check": {"result": "This kind missed most of the marks that were set before it was compared with measurements. Only its levels passed. The figures are HSE06's, mostly for Si, Ge and GaN, and no gate oxide or silicon nitride was checked.", "levels": "Passed in HSE06 and DD-r²SCAN, and missed in the other two. 55 of 57 were found, and missed by 0.13 eV on average (10% of the gap), and by up to 0.67. DD-r²SCAN's missed by 0.13, HISS's by 0.18 and r²SCAN's by 0.28. Differences within a host missed by 0.14 eV, which is 90% of their mean size, though those over 0.2 eV had the right sign in 93% of pairs. The only three in oxides (Ga₂O₃ and ZnO) were all about 0.4 eV too shallow (34 to 71% of their depth). HSE06's gaps of GaN and AlN are 8% too narrow, and the other hybrids' 5 to 16% too wide. Oxides' gaps may be further off.", "relaxation_energies": "Missed. 20 were too large by 0.17 eV on average (53% of the measured mean), as an offset and not a factor, and the other hybrids' were larger still. In GaN about 0.07 eV of that comes from how the measured ones are defined. Changes within a host were good to 28%, and those over 0.1 eV had the right sign in 96% of pairs. Ten phonon energies were 37% too low, largely as they leave out the ions beyond the cell.", "light": "Missed. All 16 energies were too low, by 0.45 eV on average (17%; DD-r²SCAN's missed by 12% and HISS's by 11%) and by up to 1.3 in ZnO, though changes over 0.2 eV within a host all had the right sign. Ten widths in GaN were within 11% on average, but their order was unreliable.", "cross_sections": "Missed badly. 30 of 44 got a value. The 16 that release under three times their relaxation energy were off by a median factor of 10, and by up to 10⁵. The other 14 were off by a median factor of about 6,000, and by up to 10¹⁰ or more, nearly all too low, as were all 7 at attractive centres.", "barriers": "Missed. The cross-sections' own had a value for only 11, which missed by 0.02 eV on average, or as much as their size. Of the 16 classical barriers on the curves, 8 were under 0.1 eV, and the rest were 0.12 to 2.3 eV. So a high barrier or a small cross-section here doesn't show that the real capture is slow."}, "known_error": "A random sample, of 69 levels of 25 defects, was repeated in HSE06 in a cell about twice as large, at one k-point. In gaps over 2 eV the levels moved by 0.3% of the gap on average, the relaxation energies by 1.5% of their mean and the barriers by 5% of theirs. In narrower gaps those were 1.3%, 7% and 27%, the last mostly in a few cases. Cross-sections typically moved under twofold, but at worst by over 10⁵ (in Ge). By the later, fuller set of those repeats, about one in nine distances between the minima, and one in seven Huang–Rhys factors, moved by 10% or more. Searching 26 crossings in all coordinates changed their barriers by about 20% of their mean, and lowered 5 by over 0.1 eV. In a small cell, VASP's HSE06 repeated 172 sums of the two relaxation energies to 0.3% of their mean in the wider gaps, and to 0.5% in the narrower. In one more it ended in another electronic state, and was 55% higher. A barrier that rests on an extended curve is rough. Searching 61 defects again, with three times the random moves, found a lower state at 7 of their 183 stable charges (4%).", "definitions": "Q is the mass-weighted distance along the straight line from the higher charge's minimum (x = 0) to the lower's (x = 1). A charge's relaxation energy is its energy at the other's structure above its own minimum. Its phonon energy is from the cell's curvature along Q about that minimum, and its Huang–Rhys factor counts the phonons in its relaxation. A barrier on the curves is the least classical energy at which the two states meet, with the carrier at its band's edge. Tunnelling or a crossing off the line can make a real activation energy far lower, and a repulsive centre's field adds to it. Marcus's is (released − λ)²/4λ, for the mean relaxation energy λ, where the two are within twofold. A capture is inverted if it releases more than the final charge's relaxation energy. Light's energies are vertical ones, between the level and that band's edge. They're given where they lie in the gap and both charges keep the carrier on the defect, and don't show that it glows. A width is at half height, for a Gaussian. It takes one vibration along the line for all those in the cell, and so is narrower than they would give wherever soft and stiff ones both take part. A cross-section is for direct capture by many phonons alone, into one final structure, and is the coefficient over √(3kT/m), with the density-of-states mass. It leaves out capture through excited or hydrogen-like states, other vibrations, Auger capture and light, so a real one can be far larger. The carrier is taken to be in its band, though many oxides trap holes by themselves. A host's atom between the sites, with an empty site beside it, has sometimes just swung aside by about 1 Å, with its bonds whole. A small v is a vacancy.", "band_gap_eV": {"HSE06": 5.59, "DD-r²SCAN": 6.65, "HISS": 6.62, "r²SCAN": 4.91}, "level_above_valence_band_eV": {"HSE06": 5.18, "DD-r²SCAN": 5.69, "HISS": 5.8, "r²SCAN": 4.53}, "distance_between_the_minima_u½Å": {"HSE06": 2.77, "DD-r²SCAN": 2.78, "HISS": 2.77, "r²SCAN": 2.79}, "longest_move_of_an_atom_Å": {"HSE06": 0.27, "DD-r²SCAN": 0.28, "HISS": 0.28, "r²SCAN": 0.28}, "part_of_each_relaxation_energy_from_ions_beyond_the_cell_eV": 0.2, "states": [{"charge": 1, "net_spin_μB": 0, "structure_in_HSE06": "One Ga lies 0.30 Å from a 4-fold site of Al, with 3 N at 1.90 to 1.91 Å and 1 S at 2.23 Å. One S lies on a 4-fold site of N, with 3 Al at 2.21 to 2.26 Å and 1 Ga at 2.23 Å. Those two atoms are 2.23 Å apart.", "relaxation_energy_eV": {"HSE06": 1.37, "DD-r²SCAN": 1.47, "HISS": 1.5, "r²SCAN": 1.36}, "phonon_energy_meV": {"HSE06": 35, "DD-r²SCAN": 37, "HISS": 37, "r²SCAN": 35}, "Huang_Rhys_factor": {"HSE06": 35.0, "DD-r²SCAN": 36.0, "HISS": 36.0, "r²SCAN": 35.0}}, {"charge": 0, "net_spin_μB": 1, "structure_in_HSE06": "One Ga lies 0.58 Å from a 4-fold site of Al, with 3 N at 1.96 to 1.97 Å, 1 S at 2.36 Å and 2 Al at 2.63 to 2.64 Å. One S lies on a 4-fold site of N, with 3 Al at 2.21 to 2.25 Å and 1 Ga at 2.36 Å. Those two atoms are 2.36 Å apart.", "relaxation_is_a_rough_one_from_an_extended_curve_in": "HSE06, DD-r²SCAN, HISS and r²SCAN", "relaxation_energy_eV": {"HSE06": 1.29, "DD-r²SCAN": 1.35, "HISS": 1.37, "r²SCAN": 1.28}, "phonon_energy_meV": {"HSE06": 37, "DD-r²SCAN": 39, "HISS": 40, "r²SCAN": 37}, "Huang_Rhys_factor": {"HSE06": 31.0, "DD-r²SCAN": 31.0, "HISS": 31.0, "r²SCAN": 31.0}}], "electron_capture": {"reaction": "Ga_Al–S_N(+1) + e⁻ → Ga_Al–S_N(0)", "centre": "attractive", "energy_released_eV": {"HSE06": 0.41, "DD-r²SCAN": 0.96, "HISS": 0.82, "r²SCAN": 0.37}, "barrier_rests_on_an_extended_curve_in": "HSE06, DD-r²SCAN, HISS and r²SCAN", "barrier_on_the_curves_eV": {"DD-r²SCAN": 0.03, "HISS": 0.07}, "Marcus's_barrier_eV": {"HSE06": 0.16, "DD-r²SCAN": 0.04, "HISS": 0.07, "r²SCAN": 0.17}, "absorbed_light_that_frees_the_carrier_eV": {"HSE06": 1.78, "DD-r²SCAN": 2.42, "HISS": 2.32, "r²SCAN": 1.74}, "doubts_on_the_cross_section": "An attractive centre often captures much faster through its hydrogen-like states. A value over 1.4e-13 cm² passes what s-wave scattering allows at 300 K, so it only shows that the capture is very fast.", "direct_multiphonon_cross_section_at_300_K_cm²": {"HSE06": 6.8e-15, "DD-r²SCAN": 7.3e-13, "HISS": 2.3e-13, "r²SCAN": 4.2e-15}, "its_range_among_the_hybrids_in_decades": 2.0, "in_HSE06": {"coupling_eV_per_u½Å": 0.16, "coupling_taken_at": "Ga_Al–S_N(0)", "Sommerfeld_factor_at_300_K": 11.0, "coefficient_at_300_K_cm³_per_s": 1.4e-07, "cross_section_cm²": {"150 K": 1.1e-15, "450 K": 1.6e-14}, "its_activation_energy_near_300_K_eV": 0.06}}, "hole_capture": {"reaction": "Ga_Al–S_N(0) + h⁺ → Ga_Al–S_N(+1)", "centre": "neutral", "energy_released_eV": {"HSE06": 5.18, "DD-r²SCAN": 5.69, "HISS": 5.8, "r²SCAN": 4.53}, "barrier_on_the_curves_eV": {"HSE06": "over 2.5", "DD-r²SCAN": "over 2.5", "HISS": "over 2.5", "r²SCAN": "over 2.5"}, "Marcus's_barrier_eV": {"HSE06": "over 2.5", "DD-r²SCAN": "over 2.5", "HISS": "over 2.5", "r²SCAN": 1.95}, "emitted_light_eV": {"HSE06": 3.82, "DD-r²SCAN": 4.22, "HISS": 4.3, "r²SCAN": 3.17}, "its_width_at_0_K_eV": {"HSE06": 0.59, "DD-r²SCAN": 0.61, "HISS": 0.62, "r²SCAN": 0.58}, "doubts_on_the_cross_section": "In HSE06 the capture releases over three times its relaxation energy, where one vibration gives far too little, and other routes usually take over.", "direct_multiphonon_cross_section_at_300_K_cm²": {"HSE06": "under 1e-24", "DD-r²SCAN": "under 1e-24", "HISS": "under 1e-24", "r²SCAN": "under 1e-24"}, "in_HSE06": {"coupling_eV_per_u½Å": 0.023, "coupling_taken_at": "Ga_Al–S_N(0)", "Sommerfeld_factor_at_300_K": 1.0}}, "agreement_between_methods": {"the_level_lies": {"in the gap's upper half": "HSE06, DD-r²SCAN, HISS and r²SCAN"}, "the_lower_barrier_on_the_curves_is": {"the electron's": "HSE06, DD-r²SCAN, HISS and r²SCAN"}, "the_electron's_capture_is": {"not inverted": "HSE06, DD-r²SCAN, HISS and r²SCAN"}, "the_hole's_capture_is": {"inverted": "HSE06, DD-r²SCAN, HISS and r²SCAN"}, "range_of_λ_among_the_hybrids_as_percent_of_its_mean": 8}, "atoms_in_HSE06": {"orbital_that_takes_the_carrier": "By Löwdin's projections at x = 0.5 and one k-point, which can make like atoms differ, it has 27% on Ga1 (mostly p), 8% on N1 (mostly p), 8% on N2 (mostly p), 7% on Al4 (mostly p), 7% on Al5 (mostly p) and 6% on N3 (mostly p), and 7% on the half of the atoms that is furthest from the defect.", "bonds_and_near_distances_that_change_most_Å_from_+1_to_0": ["Al4–Ga1 2.919 → 2.627", "Al5–Ga1 2.927 → 2.637", "Ga1–S1 2.227 → 2.362", "N1–Ga1 1.898 → 1.959", "N3–Ga1 1.909 → 1.969", "N2–Ga1 1.898 → 1.957"], "columns": "atom | place at x = 0, in Å from the defect's middle | move to x = 1, in Å | moments at x = 0 and 1, in μB | Bader charges likewise", "nearest_atoms": ["Ga1 | 0.90 0.53 0.38 | 0.23 0.13 0.08 | 0.00 0.26 | 1.61 1.10", "S1 | -0.90 -0.53 -0.38 | 0.11 0.07 0.06 | 0.00 0.00 | -1.55 -1.59", "N1 | 2.30 -0.54 -0.34 | 0.03 -0.09 -0.07 | 0.00 0.09 | -2.25 -2.28", "N2 | 0.69 2.27 -0.34 | -0.06 0.06 -0.07 | 0.00 0.09 | -2.25 -2.28", "N3 | 0.69 0.40 2.28 | -0.03 -0.02 0.08 | 0.00 0.06 | -2.26 -2.29", "Al1 | -2.68 0.53 0.38 | 0.03 -0.01 -0.01 | 0.00 0.00 | 2.46 2.46", "Al2 | -0.89 -2.60 0.38 | 0.01 0.04 -0.02 | 0.00 0.00 | 2.46 2.46", "Al3 | -0.89 -0.51 -2.64 | 0.01 0.01 0.08 | 0.00 0.00 | 2.47 2.47", "Al4 | 3.82 0.38 0.28 | -0.07 0.03 0.02 | 0.00 0.09 | 2.48 2.47", "Al5 | 2.25 3.12 0.27 | -0.01 -0.08 0.02 | 0.00 0.08 | 2.48 2.47"]}, "curves_in_HSE06": {"columns": "x | Q in u½Å | the cell's energy in eV above its own minimum, of Ga_Al–S_N(+1) | of Ga_Al–S_N(0). Brackets mark a point that the curve leaves out, as one charge's electrons are changing their state there or before it, and a dash one that wasn't obtained.", "points": ["-1.51 | -4.19 | 2.603 | (3.283)", "-1.11 | -3.08 | 1.401 | (2.119)", "-0.73 | -2.01 | 0.599 | (1.346)", "-0.35 | -0.96 | 0.138 | (0.900)", "0.00 | 0.00 | 0.000 | (0.725)", "0.25 | 0.69 | 0.072 | (0.556)", "0.50 | 1.39 | 0.290 | 0.285", "0.75 | 2.08 | 0.654 | 0.076", "1.00 | 2.77 | 1.166 | 0.000", "1.34 | 3.72 | 2.109 | 0.158", "1.66 | 4.61 | 3.241 | 0.611", "1.99 | 5.53 | 4.661 | 1.407", "2.34 | 6.48 | 6.412 | 2.607"]}, "host_crystal": {"primitive_cell_Å": ["3.1071 0.0000 0.0000", "-1.5536 2.6908 0.0000", "0.0000 0.0000 4.9789"], "supercell_matrix": [[-4, 0, 0], [1, -2, 2], [2, 5, 0]], "nearest_image_Å": 12.4, "means_over_directions_in_r²SCAN": {"optical_permittivity": 4.24, "static_permittivity": 8.23, "mean_longitudinal_optical_phonon_meV": 113}, "masses_of_one_band_and_valley_in_HSE06": {"electron": {"density_of_states": 0.3, "harmonic_mean": 0.3}, "hole": {"density_of_states": 1.6, "harmonic_mean": 0.64}}}, "run_times": ["HSE06 relaxation and search for lower electronic states in our DFT code, 3 runs (160 atoms): 17 to 24 s each on one H100.", "HSE06 in our DFT code: both charges' relaxations, the points of both curves, and the searches for lower electronic states (160 atoms): 161 s on one H100.", "HSE06 relaxation of the perfect supercell, and band edges in the primitive cell, in our DFT code (160 atoms): 16 s on one H200.", "HSE06 electron–phonon couplings with the band edges in our DFT code (160 atoms): 62 s on one H100.", "DD-r²SCAN in our DFT code: both charges' relaxations, the points of both curves, and the searches for lower electronic states (160 atoms): 136 s on one H100.", "DD-r²SCAN relaxation of the perfect supercell, and band edges in the primitive cell, in our DFT code (160 atoms): 17 s on one H200.", "HISS in our DFT code: both charges' relaxations, the points of both curves, and the searches for lower electronic states (160 atoms): 173 s on one H100.", "HISS relaxation of the perfect supercell, and band edges in the primitive cell, in our DFT code (160 atoms): 34 s on one H200.", "r²SCAN in our DFT code: both charges' relaxations, the points of both curves, and the searches for lower electronic states (160 atoms): 385 s on 32 vCPUs (Intel Xeon 6975P-C).", "r²SCAN relaxation of the perfect supercell, and band edges in the primitive cell, in our DFT code (160 atoms): 12 s on one H200."]}